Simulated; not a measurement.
{"formula": "CaTi2O5", "space_group": "Pmmn", "property": "phonon spectrum", "method": {"name": "harmonic phonons by finite displacements in r²SCAN", "program": "The DFT code for the forces and phonopy 4.13 for the interpolation, with our own scripts for the force constants and sums", "known_error": "In our tests of r²SCAN on insulators without moments, the highest optical frequency at Γ, without any longitudinal shift, was typically 1.3% from the measured one (91 crystals) and the entropy at 298 K 1.2% (62), with nine in ten within about 6 and 4%, but one soft polar mode was 30% too low."}, "notes": ["The force constants are from frozen waves at 10 distinct wavevectors, on a superlattice that is at least 12 Å across.", "The LO–TO splitting is from Born charges and ε∞ found by perturbation theory with r²SCAN.", "The optical frequencies at Γ are without the shift of the longitudinal modes.", "The sums over the modes are given whether or not the crystal survives to each temperature, and leave out anharmonicity and thermal expansion.", "An instability between the calculated wavevectors could be missed, as could a weak one to a uniform strain.", "The Debye temperature is that of a Debye spectrum with the same mean frequency, and can lie far from the usual one, which rests on the sound waves.", "The dispersion's lines are in the reciprocal axes of the conventional cell, and run from Γ up to the wave that doubles the primitive cell. A point with * is interpolated, which is least sure for the lowest branches, and can make a real mode imaginary. At ζ = 0 the longitudinal modes have their shift for that direction.", "Wavevectors q are in the reciprocal axes of the conventional cell.", "The remaining notes are on the crystal's structure and ground state.", "In a wide-gap oxide of Ti, V, Nb, Ta, Mo or W, the gap in r²SCAN is typically 0 to 15% below the measured edge of absorption, by our tests."], "values": {"has_imaginary_modes": false, "highest_frequency_cm-1": 969, "optical_frequencies_at_gamma_cm-1": [82, 116, 126, 135, 140, 174, 183, 183, 200, 213, 216, 227, 233, 238, 240, 251, 253, 282, 289, 297, 309, 324, 336, 342, 346, 370, 386, 386, 435, 447, 471, 516, 518, 532, 547, 555, 640, 657, 661, 703, 760, 829, 863, 882, 883], "highest_longitudinal_frequency_at_gamma_cm-1": 969, "frequencies_at_zone_boundary_cm-1": {"q = (0, 1/2, 0)": [41, 41, 72, 72, 105, 105, 158, 158, 159, 159, 199, 199, 209, 209, 226, 226, 240, 240, 268, 268, 284, 284, 291, 291, 340, 340, 344, 344, 388, 388, 417, 417, 497, 497, 527, 527, 551, 551, 628, 628, 659, 659, 760, 760, 867, 867, 883, 883], "q = (0, 0, 1/2)": [50, 101, 106, 116, 138, 138, 151, 155, 161, 165, 166, 178, 184, 194, 220, 229, 244, 244, 251, 260, 270, 280, 285, 293, 300, 340, 342, 344, 372, 388, 415, 436, 438, 488, 496, 506, 540, 547, 555, 604, 657, 660, 668, 699, 876, 926, 930, 964], "q = (0, 1/2, 1/2)": [86, 86, 122, 122, 132, 132, 154, 154, 158, 158, 177, 177, 184, 184, 221, 221, 246, 246, 249, 249, 272, 272, 283, 283, 337, 337, 343, 343, 375, 375, 420, 420, 470, 470, 528, 528, 548, 548, 551, 551, 659, 659, 688, 688, 894, 894, 954, 954], "q = (1/2, 1/2, 1/2)": [122, 122, 139, 139, 153, 153, 158, 158, 176, 176, 193, 193, 240, 240, 249, 249, 255, 255, 276, 276, 291, 291, 348, 348, 372, 372, 376, 376, 413, 413, 438, 438, 452, 452, 504, 504, 512, 512, 559, 559, 708, 708, 734, 734, 874, 874, 882, 882], "q = (1/2, 0, 1/2)": [127, 127, 132, 132, 156, 156, 163, 163, 168, 168, 198, 198, 232, 232, 249, 249, 263, 263, 271, 271, 285, 285, 352, 352, 372, 372, 384, 384, 419, 419, 426, 426, 470, 470, 474, 474, 531, 531, 554, 554, 708, 708, 734, 734, 874, 874, 882, 882], "q = (1/2, 1/2, 0)": [143, 143, 154, 154, 168, 168, 180, 180, 196, 196, 197, 197, 247, 247, 257, 257, 265, 265, 289, 289, 303, 303, 324, 324, 329, 329, 371, 371, 416, 416, 440, 440, 463, 463, 510, 510, 523, 523, 563, 563, 738, 738, 764, 764, 840, 840, 845, 845], "q = (1/2, 0, 0)": [146, 146, 150, 150, 168, 168, 177, 177, 188, 188, 213, 213, 247, 247, 255, 255, 268, 268, 280, 280, 296, 296, 326, 326, 326, 326, 387, 387, 419, 419, 431, 431, 478, 478, 484, 484, 543, 543, 555, 555, 738, 738, 764, 764, 840, 840, 845, 845]}, "dispersion_cm-1": {"(ζ, 0, 0)": {"ζ = 0": [0, 0, 0, 82, 116, 126, 135, 140, 174, 183, 183, 206, 213, 216, 227, 233, 238, 240, 251, 253, 282, 289, 297, 309, 324, 336, 346, 370, 386, 386, 394, 435, 447, 471, 516, 518, 532, 547, 640, 657, 661, 703, 760, 797, 829, 863, 882, 883], "ζ = 1/4*": [89, 110, 114, 116, 144, 158, 160, 171, 177, 195, 200, 209, 223, 233, 238, 241, 248, 255, 271, 285, 285, 291, 292, 317, 349, 353, 358, 382, 392, 415, 415, 427, 442, 456, 475, 497, 529, 544, 575, 586, 741, 752, 772, 777, 830, 848, 868, 870], "ζ = 1/2": [146, 146, 150, 150, 168, 168, 177, 177, 188, 188, 213, 213, 247, 247, 255, 255, 268, 268, 280, 280, 296, 296, 326, 326, 326, 326, 387, 387, 419, 419, 431, 431, 478, 478, 484, 484, 543, 543, 555, 555, 738, 738, 764, 764, 840, 840, 845, 845]}, "(0, ζ, 0)": {"ζ = 0": [0, 0, 0, 82, 116, 126, 135, 140, 174, 183, 195, 200, 213, 216, 227, 233, 238, 240, 251, 261, 282, 289, 297, 309, 324, 336, 342, 346, 370, 386, 431, 435, 471, 516, 518, 532, 547, 555, 616, 640, 657, 661, 760, 760, 863, 872, 882, 883], "ζ = 1/4*": [21, 38, 43, 78, 100, 132, 138, 146, 169, 176, 195, 203, 210, 212, 227, 227, 234, 247, 258, 264, 285, 287, 294, 295, 337, 338, 343, 346, 369, 398, 415, 431, 482, 508, 523, 530, 548, 554, 619, 637, 658, 660, 760, 760, 864, 870, 882, 883], "ζ = 1/2": [41, 41, 72, 72, 105, 105, 158, 158, 159, 159, 199, 199, 209, 209, 226, 226, 240, 240, 268, 268, 284, 284, 291, 291, 340, 340, 344, 344, 388, 388, 417, 417, 497, 497, 527, 527, 551, 551, 628, 628, 659, 659, 760, 760, 867, 867, 883, 883]}, "(0, 0, ζ)": {"ζ = 0": [0, 0, 0, 82, 116, 126, 135, 140, 174, 183, 183, 200, 213, 227, 229, 233, 240, 251, 253, 275, 282, 289, 297, 314, 324, 336, 342, 346, 372, 386, 386, 435, 447, 471, 516, 532, 547, 555, 558, 641, 657, 661, 703, 760, 829, 882, 883, 969], "ζ = 1/4*": [51, 61, 79, 92, 114, 126, 145, 158, 160, 177, 178, 187, 201, 205, 230, 239, 246, 247, 255, 263, 277, 282, 291, 302, 309, 338, 339, 348, 376, 388, 394, 438, 441, 474, 511, 519, 547, 549, 556, 614, 657, 661, 692, 709, 859, 910, 912, 966], "ζ = 1/2": [50, 101, 106, 116, 138, 138, 151, 155, 161, 165, 166, 178, 184, 194, 220, 229, 244, 244, 251, 260, 270, 280, 285, 293, 300, 340, 342, 344, 372, 388, 415, 436, 438, 488, 496, 506, 540, 547, 555, 604, 657, 660, 668, 699, 876, 926, 930, 964]}}, "density_of_states": {"bin_width_cm-1": 50, "percent_of_modes": [0, 3, 8, 14, 10, 12, 7, 6, 8, 6, 5, 4, 1, 2, 5, 1, 1, 5, 2, 0]}, "mean_frequency_cm-1": 387, "mean_frequency_by_element_cm-1": {"Ca": 196, "Ti": 360, "O": 436}, "debye_temperature_of_the_mean_frequency_K": 742, "widest_gap_cm-1": 32, "branch_groups": [{"branches": 44, "range_cm-1": [0, 797], "kinetic_energy_percent": {"O": 61, "Ti": 25, "Ca": 14}}, {"branches": 4, "range_cm-1": [829, 969], "kinetic_energy_percent": {"O": 78, "Ti": 22}}], "zero_point_energy_meV_per_atom": 71.9, "vibrational_free_energy_meV_per_atom": {"50 K": 72, "100 K": 71, "200 K": 63, "298 K": 48, "600 K": -32, "1000 K": -194}, "vibrational_entropy_J_per_K_mol_atoms": {"50 K": 0.8, "100 K": 3.7, "200 K": 11.2, "298 K": 17.8, "600 K": 32.4, "1000 K": 44.5}, "isochoric_heat_capacity_J_per_K_mol_atoms": {"50 K": 2.0, "100 K": 7.1, "200 K": 14.5, "298 K": 18.5, "600 K": 22.8, "1000 K": 24.1}, "isochoric_specific_heat_at_298_K_J_per_g_K": 0.685, "mean_on_site_force_constant_N_per_m": {"Ca": 104, "Ti": 502, "O": 228}, "rms_displacement_along_one_axis_at_298_K_Å": {"Ca": 0.088, "Ti": 0.07, "O": 0.09}, "rms_displacement_along_one_axis_at_0_K_Å": {"Ca": 0.05, "Ti": 0.039, "O": 0.058}, "rms_displacement_by_axis_at_298_K_Å": {"Ca": {"a": 0.077, "b": 0.098, "c": 0.088}, "Ti": {"a": 0.062, "b": 0.063, "c": 0.082}, "O": {"a": 0.089, "b": 0.083, "c": 0.096}}}, "structure": {"origin_choice": 2, "cell": {"a": 3.607, "b": 11.599, "c": 4.902}, "sites": [["Ca", "2a", 0.25, 0.25, 0.1376], ["Ti", "4e", 0.25, 0.5982, 0.394], ["O", "2b", 0.25, 0.75, 0.54], ["O", "4e", 0.25, 0.0757, 0.4676], ["O", "4e", 0.25, 0.6271, 0.0525]], "relaxed_in": "r²SCAN", "starting_structure": "a calculated one from the Materials Project"}, "ground_state": {"method": "r²SCAN", "program": "dft", "energy_above_hull_meV_per_atom": 24, "magnetic_order": "none"}, "notes_on_the_results": {"notes": ["The zone's boundary is listed only where a wave doubles the cell. The softest mode there has 43% of its kinetic energy on Ti, 37% on O and 20% on Ca, and moves the atoms mostly along c.", "The remaining notes are on the crystal's structure and ground state.", "The crystal lies 24 meV per atom above another structure of this formula, one built by analogy with a form of CaGe₂O₅, in space group Pbam."]}, "run_times": {"this_property": ["r²SCAN single point, 17 runs (16 atoms, 64 k-points): 18 to 27 s each on 4 vCPUs (AMD EPYC), summing to 6.3 min.", "r²SCAN single point, 75 runs: from 13 s (32 atoms, 32 k-points) to 40 s (64 atoms, 16 k-points) on 16 vCPUs (AMD EPYC), summing to 27 min.", "r²SCAN DFPT permittivity and Born charges with their ground state (16 atoms, 48 k-points, further k-points of its own for the field's response): 12 s on 16 vCPUs (AMD EPYC).", "phonopy, phonon spectrum and thermal properties from given force constants (16 atoms): 3 s on 4 vCPUs (AMD EPYC).", "phonopy, phonon density of states from given force constants (16 atoms): 2 s on 4 vCPUs (AMD EPYC).", "phonopy, phonon dispersion from given force constants (16 atoms): 2 s on 4 vCPUs (AMD EPYC).", "Together these used 7.7 vCPU-hours."]}}